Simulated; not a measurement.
{"formula": "TiFeCuAl", "space_group": "F-43m", "property": "optical response and colour of a metal", "method": {"name": "r²SCAN", "program": "dft", "known_error": "In our tests on 21 metals, its reflectance near 633 nm missed the measured one by 4 percentage points in the median, but by 19 to 28 in copper, TiN and AuAl₂, and in an earlier test by 38 in VN."}, "notes": ["The spectrum is that of independent particles, without local fields or spin–orbit coupling. The free electrons' damping isn't calculated, but taken as 0.1 eV. The transitions between bands are smeared by 0.1 eV, and their lifetimes, which would smooth peaks and dips, are left out.", "A reflectance is a flat surface's at normal incidence, and the colour is that of its mirror reflection in daylight. They and ε are means over polarisations. The film is free-standing and has that mean ε, and the sunlight is AM1.5G. The sphere is far smaller than the wavelength, and a value for a range is a mean over photon energy. The dip is the lowest clear local minimum from 390 to 750 nm, and its place is only rough.", "The lowest plasmon is taken as the first energy at which ε₁ rises through zero with an ε₂ under 2, or under 5 if that zero is sharp. The strongest peak of energy loss can lie far higher. Over 8 eV ε₁ often grazes zero, so the plasmon can be many eV wide, and another zero could have counted. Its energy hasn't been tested against measurement.", "The remaining notes are on the crystal's structure and ground state.", "r²SCAN puts the magnetic metals Cr, Fe and Co too low in energy beside many of their compounds, so one that has been made can seem unstable, most of all where that element is among its competing phases.", "r²SCAN can give a metal moments that are too large, or that the real one lacks, and can choose the wrong order."], "caution": "Some of these results are doubtful; see the notes after them.", "values": {"unscreened_plasma_energy_of_free_electrons_eV": 3.89, "lowest_plasmon_eV": 16.12, "interband_onset_eV": null, "reflectance_percent": {"450 nm": 48, "550 nm": 46, "633 nm": 47, "650 nm": 48}, "permittivity_at_633_nm": {"ε1": 4.1, "ε2": 17}, "dip_in_reflectance": {"wavelength_nm": 560, "reflectance_percent": 46}, "interband_ε2": {"0.5 eV": 52, "0.75 eV": 35, "1 eV": 28, "1.25 eV": 22, "1.5 eV": 20, "2 eV": 17, "3 eV": 16, "5 eV": 8.5}, "colour_CIELAB": {"L*": 74, "a*": 0, "b*": -2, "C*": 2}, "sunlight_absorbed_by_an_opaque_piece_percent": 46, "daylight_through_a_10_nm_film_percent": 26, "width_of_hyperbolic_range_eV": null, "absorption_of_a_small_sphere_in_water_um2_per_um3": {"400 to 700 nm": 13, "700 to 1350 nm": 6.2}, "mean_interband_ε2_from_800_to_2500_nm": 29}, "structure": {"cell": {"a": 5.948}, "sites": [["Ti", "4a", 0, 0, 0], ["Fe", "4c", 0.25, 0.25, 0.25], ["Cu", "4d", 0.75, 0.75, 0.75], ["Al", "4b", 0.5, 0.5, 0.5]], "relaxed_in": "r²SCAN", "starting_structure": "a calculated one from the Open Quantum Materials Database"}, "ground_state": {"method": "r²SCAN", "program": "dft", "energy_above_hull_meV_per_atom": 31, "magnetic_order": "antiferromagnetic"}, "notes_on_the_results": {"notes": ["The free electrons' plasma energy is 3.89 eV (4.0 along c, 3.8 along a and 3.8 along b). The mean ε₁ first rises through zero at 1.28 eV, but with an ε₂ of 22 that is too damped to count as a plasmon. The lowest zero that is sharp, or has little loss, is the plasmon at 16.12 eV.", "The mean ε₂ of the transitions between bands is already over 1 at 0.3 eV, the lowest energy that is looked at, so no onset is given. A clear window, in which it stays under 1 just above the plasmon, is looked for only where the plasmon lies under 5 eV.", "At 633 nm, depending on the polarisation, the reflectance runs from 46 to 48%, a contrast of 2 points.", "The absorption of a small sphere of it in water has no strong, clear peak between 0.5 and 5 eV, but rises to 57 μm² per μm³ by 5 eV. The sphere's plasmon needs ε₁ near −3.5 and a small ε₂.", "From 0.84 eV to 1.16 eV, ε₁ is negative for one polarisation and positive for another, and that is the widest of several such stretches. But to count as hyperbolic it has to be larger in size than ε₂ in both, and no such range is 0.05 eV wide. Within that stretch it comes nearest at 0.91 eV, where ε is −11 + 33i along a and 1.0 + 32i along c.", "r²SCAN puts the filled d bands of Cu too high, so any transitions from them begin too low, in a true metal by some tenths of an eV. These are the figures of the magnetic order that is given, and can change much with that order. The plasma energy and colour can be far off if the moments are false. Its magnetic order, with its orbitals, has less symmetry than the structure, and so adds to any difference between polarisations. Domains, or warmth, would average that part out.", "The order of its spins splits polarisations that the structure makes alike, so its contrast between polarisations and any hyperbolic range may owe something to that order, and aren't given as values.", "The remaining notes are on the crystal's structure and ground state.", "In its magnetic order, a distortion strains the crystal by up to 0.3%, which is averaged out in the structure that is given."]}, "run_times": {"this_property": ["r²SCAN single point with independent-particle optics (8 atoms, 810 k-points, 405-point k-mesh for the optics, 106 bands, k·p interpolation between the k-points, spin-polarised): 4.0 min on 4 vCPUs (Intel Xeon)."]}}